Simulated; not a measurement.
{"formula": "CsNaSi2O5", "space_group": "Pna2_1", "property": "effective masses", "method": {"name": "r²SCAN without spin–orbit coupling or phonons, as the bare bands' conductivity masses, averaged over each edge's carriers at 300 K", "program": "The DFT code and BoltzTraP2 26.3.1", "known_error": "We have no test on bands as narrow as its holes', whose masses depend strongly on the functional, and whose real carriers often hop as small polarons, while in our tests the electrons' masses of 12 semiconductors were 8% off HSE06's."}, "notes": ["A carrier's mass is the harmonic mean over directions.", "The distance to the next band is the least at one k-point, among the states within 0.1 eV of the edge.", "A density-of-states mass gives the effective density of states at 300 K, and can lie under the conductivity mass where a band isn't parabolic.", "Values are capped at 50 mₑ. A heavier mass is only rough, and the interpolation's noise can make it far too light.", "The remaining notes are on the crystal's structure and ground state.", "The gap in r²SCAN is typically 20 to 30% too narrow, by our tests."], "values": {"electron_mass_mₑ": 0.46, "electron_masses_by_direction_mₑ": {"along c": 0.44, "along a": 0.46, "along b": 0.48}, "electron_density_of_states_mass_mₑ": 0.46, "effective_density_of_conduction_states_at_300_K_per_cm3": 7.7e+18, "conduction_bottom_at": "Γ", "distance_to_the_next_conduction_band_eV": 0.47, "hole_mass_mₑ": 48, "hole_masses_by_direction_mₑ": {"along c": 38, "along b": "over 50", "along a": "over 50"}, "hole_density_of_states_mass_mₑ": 23, "effective_density_of_valence_states_at_300_K_per_cm3": 2.9e+21, "valence_top_at": "Γ", "distance_to_the_next_valence_band_eV": 0.0}, "structure": {"cell": {"a": 17.175, "b": 4.923, "c": 13.379}, "sites": [["Cs", "4a", 0.0172, 0.2439, 0], ["Cs", "4a", 0.2336, 0.7337, 0.3617], ["Na", "4a", 0.0959, 0.2453, 0.2688], ["Na", "4a", 0.1543, 0.739, 0.092], ["Si", "4a", 0.0255, 0.2753, 0.7198], ["Si", "4a", 0.1045, 0.7686, 0.8161], ["Si", "4a", 0.1452, 0.2224, 0.5445], ["Si", "4a", 0.2243, 0.7166, 0.641], ["O", "4a", 0.034, 0.5852, 0.7659], ["O", "4a", 0.063, 0.8078, 0.2154], ["O", "4a", 0.0655, 0.2833, 0.6085], ["O", "4a", 0.0805, 0.0854, 0.7916], ["O", "4a", 0.1171, 0.723, 0.931], ["O", "4a", 0.1325, 0.2673, 0.4296], ["O", "4a", 0.1691, 0.9057, 0.5692], ["O", "4a", 0.1874, 0.3013, 0.1452], ["O", "4a", 0.1844, 0.7084, 0.7523], ["O", "4a", 0.2159, 0.4067, 0.5944]], "relaxed_in": "r²SCAN", "starting_structure": "a measured one from the Crystallography Open Database"}, "ground_state": {"method": "r²SCAN", "program": "dft", "energy_above_hull_meV_per_atom": 0, "magnetic_order": "none"}, "notes_on_the_results": {"notes": ["Holes, whose edge lies at Γ: 37.5 mₑ along c, 50 along b and 64 along a, with a harmonic mean of 48.3. Their density-of-states mass, with all bands and valleys, is 23.5 mₑ. At the edge's own wavevector, the next band lies 0.05 eV lower. Among the states within 0.1 eV of the edge, that vertical distance falls to zero.", "The interpolation failed our checks on a uniform k-mesh of 60 points, so these masses are from one of 144, with any finer points near the band edges."]}, "run_times": {"this_property": ["r²SCAN single point with band energies, 14 runs (72 atoms, 12 k-points): from 15 s (bands at 1 k-point) to 8.0 min (bands at 320 k-points) on 16 vCPUs, summing to 54 min.", "BoltzTraP2, band interpolation and Boltzmann transport, 2 runs (72 atoms, 30 bands): 10 s (296 irreducible k-points) and 26 s (731 irreducible k-points) on 4 vCPUs (Intel Xeon).", "Together these used 15 vCPU-hours."]}}